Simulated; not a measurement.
{"material": "Ir on InGaP₂(110)", "family": "semiconductors under one contact", "design": {"semiconductor": "InGaP2", "face": "(110)", "contact": "Ir"}, "name": "Ir on InGaP₂(110)", "semiconductor": "InGaP2", "semiconductor_face": "(110)", "contact": "Ir", "contact_structure": "fcc", "contact_space_group": "Fm-3m", "spin": "none, so any magnetic order is left out", "terminating_element": null, "segregated_element": null, "method": "Periodic cells of alternating semiconductor and contact, each with two interfaces and its own orientation of the contact, which takes the strain. The learned potential PET-MAD chose each cell's endings and arrangement. Our DFT code then relaxed all but the semiconductor's middle in r²SCAN (PAW, 480 eV). A barrier joins r²SCAN's Fermi level to the bulk's HSE06 band edges through the electrostatic potential in that middle, with spin–orbit coupling in the valence edge. It and the interface energy are means of the cell's two interfaces. The interface energy is against the bulk semiconductor and the strained contact, whose strain energy is the learned potential's, at the chemical potentials given, which are in the middle of any range that is left free, and against the pure element for any added atoms. That with no reservoir has each cell at the potentials that favour it least, of those that the two crystals allow with the difference between the two mixed elements held as given. A relaxation has settled once its forces are under 0.12 eV/Å and the next step promises under 0.03 eV, or once they are under 0.35 eV/Å and two steps have gained under 0.03 eV.", "check_against_measurements": {"summary": "The calculated electron barriers were compared with 84 published values, for cleanly laid metals and a few silicides on 16 semiconductors, and their difference between two semiconductors under one contact was 0.42 eV off (root mean square), or 0.38 eV without two partly finished cases. Diamond, SiC, GaN and ZnO were then set aside, as their barriers had been 0.6 to 1.2 eV off in separate checks of changing the contact, and on the other eleven it was 0.30 eV off, against 0.58 eV for predicting none, with barriers that were 0.16 eV too low on average, and nearly 0.4 eV on ZnS, ZnTe and CdTe. The difference between two contacts on one III–V crystal was worse than predicting none, and so was that between two nitrides or other such compounds on Si or Ge. On Ge, counting a later comparison, six of the seven contacts that were calculated under 0.35 eV measure 0.49 to 0.60. The ordered alloys, InAs, GaSb, AlSb, AlP, BP, BAs, BeTe, CdSe, the polar faces of CdS, compound contacts on any of these but Si and Ge, hole barriers, interface energies and the effect of changing the face are unchecked.", "properties": {"electron barrier": {"bar": "missed, with an error in a change of 0.42 eV, against a bar of 0.40 and 1.50 for predicting no change, once two partly finished cases are counted", "least_change_taken_as_resolved": "0.45 eV"}}, "failed": {"a barrier's change between two contacts on one III–V crystal": "an error in a change of 0.22 eV, against a bar of 0.40 and 0.17 for predicting no change", "a barrier's change between two nitrides or other such compounds on Si or Ge": "an error in a change of 0.36 eV, against a bar of 0.40 and 0.26 for predicting no change"}}, "notes": ["every interface is clean and at 0 K; the search lets the outer 3 to 4 Å of each crystal mix, which for a reactive metal can take up most or all of the contact, as that may be only 11 Å thick", "the search is short and can miss the lowest arrangement, and the barriers have no image lowering or band bending", "the k-mesh is shifted to leave out the zone's centre, so states at a band's very edge aren't sampled; a negative barrier means that the Fermi level lies in the band, and its size is rough", "VASP supplied the band edges' small steps from the k-mesh to the true extrema, and the spin–orbit shift", "the two mixed elements' chemical potentials differ as the energies of formation of InP and GaP do, or as nearly as the contact allows", "InGaP₂ is an ordered crystal, which stands for the alloy with equal parts"], "caution": "Some of these results are doubtful; see the notes after them.", "electron_barrier_eV": 0.82, "hole_barrier_eV": 0.91, "hse06_band_gap_eV": 1.73, "interface_energy_J_per_m2": 0.72, "interface_energy_with_no_reservoir_J_per_m2": 0.74, "values_are": "means over the cells", "cells_without_a_result": 0, "barrier_standard_error_eV": 0.07, "barrier_standard_error_is": "from the 0.14 eV by which such a contact's cells usually scatter", "chemical_potentials_against_the_elements_eV": {"In": -0.35, "Ga": -0.64, "P": -0.35, "Ir": 0.0}, "cells": [{"contact_face": "(100)", "contact_strains_percent": [5.1, -1.8], "area_angstrom2": 45.7, "formula": "Ga12In14Ir40P26", "electron_barrier_eV": 0.78, "hole_barrier_eV": 0.95, "interface_energy_J_per_m2": 0.49, "k_mesh": [6, 4, 1], "largest_force_eV_per_angstrom": 0.061, "relaxation_settled": true, "thickest_mixed_layer_angstrom": 0.0, "contact_atoms": 40, "contact_atoms_over_3.6_angstrom_from_the_semiconductors": 24, "structure_from_the_learned_potential": {"lattice_angstrom": [[0.0, 5.714, 0.0], [-8.004, 0.0, 0.0], [-2.681, 2.854, 39.096]], "species": ["Ir", "Ir", "Ir", "Ir", "Ir", "Ir", "Ir", "Ir", "Ir", "Ir", "Ir", "In", "P", "P", "In", "P", "Ga", "Ga", "P", "In", "In", "P", "P", "Ga", "P", "Ga", "P", "P", "In", "P", "In", "Ga", "P", "Ga", "P", "P", "In", "P", "In", "Ga", "P", "Ga", "P", "P", "In", "P", "In", "Ga", "P", "Ga", "P", "P", "P", "In", "In", "P", "Ga", "Ga", "P", "In", "P", "P", "In", "Ir", "Ir", "Ir", "Ir", "Ir", "Ir", "Ir", "Ir", "Ir", "Ir", "Ir", "Ir", "Ir", "Ir", "Ir", "Ir", "Ir", "Ir", "Ir", "Ir", "Ir", "Ir", "Ir", "Ir", "Ir", "Ir", "Ir", "Ir", "Ir"], "cartesian_positions_angstrom": [[-0.699, 4.763, -15.864], [-3.291, 4.762, -15.857], [-0.683, 1.922, -15.778], [-3.306, 1.922, -15.769], [-5.999, 4.78, -15.723], [-5.996, 1.95, -15.596], [-7.505, 0.447, -13.875], [-4.489, 0.449, -13.866], [-4.453, 3.37, -13.795], [-7.537, 3.373, -13.809], [-1.994, 4.759, -13.4], [-1.996, 1.903, -13.102], [-3.874, 4.816, -12.121], [-0.11, 4.814, -12.126], [-6.001, 1.992, -12.126], [-1.993, 1.412, -10.258], [-0.071, 5.731, -9.893], [-3.918, 5.731, -9.892], [-5.995, 1.217, -9.821], [-1.996, 2.768, -8.095], [-5.998, 2.927, -7.972], [-0.048, 4.38, -7.968], [-3.944, 4.379, -7.967], [-4.002, 0.0, -6.003], [-6.003, 1.308, -6.003], [0.0, 0.0, -6.003], [-2.001, 1.308, -6.003], [-4.002, 4.406, -4.002], [-6.003, 2.857, -4.002], [0.0, 4.406, -4.002], [-2.001, 2.857, -4.002], [-4.002, 0.0, -2.001], [-6.003, 1.308, -2.001], [0.0, 0.0, -2.001], [-2.001, 1.308, -2.001], [-4.002, 4.406, 0.0], [-6.003, 2.857, 0.0], [0.0, 4.406, 0.0], [-2.001, 2.857, 0.0], [-4.002, 0.0, 2.001], [-6.003, 1.308, 2.001], [0.0, 0.0, 2.001], [-2.001, 1.308, 2.001], [-4.002, 4.406, 4.002], [-6.003, 2.857, 4.002], [0.0, 4.406, 4.002], [-2.001, 2.857, 4.002], [-4.002, 0.0, 6.003], [-6.003, 1.308, 6.003], [0.0, 0.0, 6.003], [-2.001, 1.308, 6.003], [-3.951, 4.376, 7.966], [-0.058, 4.375, 7.967], [-6.006, 2.924, 7.972], [-2.005, 2.762, 8.098], [-6.008, 1.206, 9.817], [-0.083, 5.721, 9.895], [-3.93, 5.72, 9.895], [-2.006, 1.4, 10.261], [-6.002, 1.996, 12.116], [-0.123, 4.813, 12.126], [-3.888, 4.814, 12.128], [-2.0, 1.908, 13.102], [-2.005, 4.769, 13.397], [-7.553, 3.362, 13.791], [-4.458, 3.364, 13.8], [-4.506, 0.445, 13.873], [-7.502, 0.444, 13.865], [-6.004, 1.95, 15.597], [-6.003, 4.774, 15.724], [-3.316, 1.917, 15.775], [-0.691, 1.917, 15.769], [-3.302, 4.758, 15.858], [-0.707, 4.758, 15.854], [-7.332, 0.498, 17.609], [-4.686, 0.505, 17.625], [-1.998, 0.514, 17.66], [-7.334, 3.329, 17.613], [-4.684, 3.328, 17.629], [-1.997, 3.308, 17.658], [-6.018, 4.768, 19.486], [-3.337, 4.769, 19.543], [-0.664, 4.772, 19.582], [-6.018, 1.915, 19.512], [-3.343, 1.912, 19.551], [-0.664, 1.911, 19.607], [-4.684, 3.374, 21.433], [-1.994, 3.364, 21.469], [-7.352, 3.357, 21.486], [-4.684, 0.453, 21.434], [-1.995, 0.474, 21.465], [-7.35, 0.476, 21.481]]}, "structure_relaxed_in_r2scan": {"lattice_angstrom": [[0.0, 5.714, 0.0], [-8.004, 0.0, 0.0], [-2.676, 2.851, 39.026]], "species": ["Ir", "Ir", "Ir", "Ir", "Ir", "Ir", "Ir", "Ir", "Ir", "Ir", "Ir", "In", "P", "P", "In", "P", "Ga", "Ga", "P", "In", "In", "P", "P", "Ga", "P", "Ga", "P", "P", "In", "P", "In", "Ga", "P", "Ga", "P", "P", "In", "P", "In", "Ga", "P", "Ga", "P", "P", "In", "P", "In", "Ga", "P", "Ga", "P", "P", "P", "In", "In", "P", "Ga", "Ga", "P", "In", "P", "P", "In", "Ir", "Ir", "Ir", "Ir", "Ir", "Ir", "Ir", "Ir", "Ir", "Ir", "Ir", "Ir", "Ir", "Ir", "Ir", "Ir", "Ir", "Ir", "Ir", "Ir", "Ir", "Ir", "Ir", "Ir", "Ir", "Ir", "Ir", "Ir", "Ir"], "cartesian_positions_angstrom": [[-0.692, 4.756, -15.871], [-3.303, 4.76, -15.859], [-0.68, 1.948, -15.742], [-3.313, 1.943, -15.74], [-6.001, 4.776, -15.768], [-5.997, 1.95, -15.586], [-7.476, 0.441, -13.887], [-4.527, 0.445, -13.884], [-4.507, 3.389, -13.808], [-7.484, 3.399, -13.822], [-1.991, 4.765, -13.402], [-2.001, 1.912, -13.131], [-3.871, 4.817, -12.138], [-0.11, 4.815, -12.135], [-6.006, 1.964, -12.125], [-1.995, 1.406, -10.277], [-0.074, 5.736, -9.887], [-3.916, 5.736, -9.891], [-5.998, 1.204, -9.804], [-1.998, 2.752, -8.108], [-6.0, 2.927, -7.97], [-0.056, 4.371, -7.97], [-3.941, 4.373, -7.972], [-4.002, 0.0, -6.003], [-6.003, 1.308, -6.003], [0.0, 0.0, -6.003], [-2.001, 1.308, -6.003], [-4.002, 4.406, -4.002], [-6.003, 2.857, -4.002], [0.0, 4.406, -4.002], [-2.001, 2.857, -4.002], [-4.002, 0.0, -2.001], [-6.003, 1.308, -2.001], [0.0, 0.0, -2.001], [-2.001, 1.308, -2.001], [-4.002, 4.406, 0.0], [-6.003, 2.857, 0.0], [0.0, 4.406, 0.0], [-2.001, 2.857, 0.0], [-4.002, 0.0, 2.001], [-6.003, 1.308, 2.001], [0.0, 0.0, 2.001], [-2.001, 1.308, 2.001], [-4.002, 4.406, 4.002], [-6.003, 2.857, 4.002], [0.0, 4.406, 4.002], [-2.001, 2.857, 4.002], [-4.002, 0.0, 6.003], [-6.003, 1.308, 6.003], [0.0, 0.0, 6.003], [-2.001, 1.308, 6.003], [-3.945, 4.37, 7.971], [-0.06, 4.371, 7.973], [-6.005, 2.924, 7.973], [-2.002, 2.749, 8.111], [-6.006, 1.201, 9.81], [-0.083, 5.732, 9.895], [-3.926, 5.732, 9.891], [-2.005, 1.402, 10.28], [-5.997, 1.96, 12.132], [-0.128, 4.813, 12.145], [-3.889, 4.811, 12.141], [-1.998, 1.908, 13.138], [-2.008, 4.762, 13.409], [-7.497, 3.384, 13.816], [-4.518, 3.394, 13.828], [-4.528, 0.436, 13.895], [-7.476, 0.44, 13.891], [-6.006, 1.945, 15.593], [-6.002, 4.771, 15.776], [-3.319, 1.942, 15.751], [-0.686, 1.938, 15.749], [-3.308, 4.751, 15.879], [-0.697, 4.755, 15.868], [-7.338, 0.544, 17.588], [-4.688, 0.564, 17.609], [-1.994, 0.544, 17.61], [-7.332, 3.291, 17.604], [-4.69, 3.268, 17.63], [-1.993, 3.286, 17.63], [-6.007, 4.776, 19.429], [-3.349, 4.767, 19.488], [-0.656, 4.768, 19.519], [-6.019, 1.912, 19.516], [-3.326, 1.91, 19.547], [-0.668, 1.919, 19.606], [-4.682, 3.401, 21.425], [-1.988, 3.42, 21.426], [-7.342, 3.4, 21.448], [-4.683, 0.429, 21.404], [-1.986, 0.41, 21.404], [-7.348, 0.434, 21.43]]}}, {"contact_face": "(110)", "contact_strains_percent": [-0.9, -1.8], "area_angstrom2": 91.5, "formula": "Ga28In25Ir79P55", "electron_barrier_eV": 0.78, "hole_barrier_eV": 0.95, "interface_energy_J_per_m2": 0.86, "rough_electron_barriers_at_the_semiconductors_upper_and_lower_faces_from_the_field_in_its_middle_eV": [0.94, 0.62], "k_mesh": [4, 2, 1], "largest_force_eV_per_angstrom": 0.05, "relaxation_settled": true, "thickest_mixed_layer_angstrom": 3.6, "contact_atoms": 79, "contact_atoms_over_3.6_angstrom_from_the_semiconductors": 33, "structure_from_the_learned_potential": {"lattice_angstrom": [[8.004, 0.0, 0.0], [0.0, 11.427, 0.0], [2.609, -0.122, 38.483]], "species": ["Ir", "Ir", "Ir", "Ir", "Ir", "Ir", "Ir", "Ir", "Ir", "Ir", "Ir", "Ir", "Ir", "Ir", "Ir", "Ir", "Ir", "Ir", "Ir", "Ir", "Ir", "Ir", "Ir", "Ir", "In", "P", "P", "P", "Ir", "Ir", "Ir", "P", "P", "P", "Ga", "Ga", "P", "Ga", "Ga", "In", "In", "In", "In", "P", "P", "P", "P", "Ga", "P", "Ga", "P", "Ga", "P", "Ga", "P", "P", "In", "P", "In", "P", "In", "P", "In", "Ga", "P", "Ga", "P", "Ga", "P", "Ga", "P", "P", "In", "P", "In", "P", "In", "P", "In", "Ga", "P", "Ga", "P", "Ga", "P", "Ga", "P", "P", "In", "P", "In", "P", "In", "P", "In", "Ga", "P", "Ga", "P", "Ga", "P", "Ga", "P", "P", "P", "P", "P", "In", "In", "In", "In", "Ga", "Ga", "Ga", "P", "P", "P", "Ga", "P", "P", "P", "P", "P", "In", "Ir", "In", "In", "P", "Ir", "Ir", "Ir", "Ir", "Ir", "In", "Ir", "P", "Ga", "Ga", "Ga", "Ir", "P", "Ir", "P", "Ir", "Ga", "Ir", "Ir", "Ir", "Ir", "Ir", "Ir", "Ir", "Ir", "Ir", "Ir", "Ir", "Ir", "Ir", "Ir", "Ir", "Ir", "Ir", "Ir", "Ir", "Ir", "Ir", "Ir", "Ir", "Ir", "Ir", "Ir", "Ir", "Ir", "Ir", "Ir", "Ir", "Ir", "Ir", "Ir", "Ir", "Ir", "Ir", "Ir", "Ir", "Ir", "Ir", "Ir"], "cartesian_positions_angstrom": [[5.709, 4.527, -15.409], [0.359, 0.655, -15.366], [0.365, 4.494, -15.398], [0.369, 8.312, -15.332], [3.03, 8.321, -15.347], [5.697, 0.697, -15.332], [3.026, 0.69, -15.332], [3.051, 4.508, -15.348], [5.723, 8.308, -15.303], [6.97, 2.597, -14.098], [7.055, 6.381, -14.033], [4.368, 6.385, -13.986], [4.357, 10.212, -13.989], [1.686, 10.182, -13.948], [7.043, 10.22, -13.934], [1.715, 2.607, -13.958], [1.682, 6.346, -13.948], [4.358, 2.594, -13.967], [2.994, 8.216, -12.644], [3.071, 0.808, -12.574], [3.103, 4.515, -12.558], [5.709, 8.204, -12.469], [0.357, 4.507, -12.456], [5.784, 0.787, -12.334], [5.711, 4.423, -12.281], [0.177, 2.254, -12.255], [0.294, 9.355, -12.222], [4.844, 10.178, -11.707], [0.216, 7.184, -11.655], [0.502, 11.543, -11.637], [2.758, 10.16, -10.836], [2.269, 7.593, -10.532], [6.046, 7.069, -10.485], [2.289, 1.012, -10.427], [3.769, 5.601, -10.376], [0.058, 5.207, -10.163], [5.687, 1.338, -10.032], [7.47, 11.37, -9.532], [4.24, 11.171, -9.237], [6.118, 8.257, -8.207], [2.09, 2.712, -8.203], [2.055, 8.552, -8.124], [5.914, 2.954, -8.019], [3.922, 4.512, -8.119], [0.054, 4.32, -8.024], [7.982, 9.974, -7.821], [4.172, 9.753, -7.512], [8.004, 0.0, -6.003], [6.003, 7.021, -6.003], [8.004, 5.714, -6.003], [6.003, 1.308, -6.003], [4.002, 0.0, -6.003], [2.001, 7.021, -6.003], [4.002, 5.714, -6.003], [2.001, 1.308, -6.003], [8.004, 10.119, -4.002], [6.003, 8.57, -4.002], [8.004, 4.406, -4.002], [6.003, 2.857, -4.002], [4.002, 10.119, -4.002], [2.001, 8.57, -4.002], [4.002, 4.406, -4.002], [2.001, 2.857, -4.002], [8.004, 0.0, -2.001], [6.003, 7.021, -2.001], [8.004, 5.714, -2.001], [6.003, 1.308, -2.001], [4.002, 0.0, -2.001], [2.001, 7.021, -2.001], [4.002, 5.714, -2.001], [2.001, 1.308, -2.001], [8.004, 10.119, 0.0], [6.003, 8.57, 0.0], [8.004, 4.406, 0.0], [6.003, 2.857, 0.0], [4.002, 10.119, 0.0], [2.001, 8.57, 0.0], [4.002, 4.406, 0.0], [2.001, 2.857, 0.0], [8.004, 0.0, 2.001], [6.003, 7.021, 2.001], [8.004, 5.714, 2.001], [6.003, 1.308, 2.001], [4.002, 0.0, 2.001], [2.001, 7.021, 2.001], [4.002, 5.714, 2.001], [2.001, 1.308, 2.001], [8.004, 10.119, 4.002], [6.003, 8.57, 4.002], [8.004, 4.406, 4.002], [6.003, 2.857, 4.002], [4.002, 10.119, 4.002], [2.001, 8.57, 4.002], [4.002, 4.406, 4.002], [2.001, 2.857, 4.002], [8.004, 0.0, 6.003], [6.003, 7.021, 6.003], [8.004, 5.714, 6.003], [6.003, 1.308, 6.003], [4.002, 0.0, 6.003], [2.001, 7.021, 6.003], [4.002, 5.714, 6.003], [2.001, 1.308, 6.003], [7.904, 9.99, 7.858], [4.081, 10.066, 7.957], [3.974, 4.394, 7.968], [0.039, 4.49, 8.074], [2.004, 8.643, 7.947], [6.049, 2.948, 7.964], [1.954, 2.842, 8.063], [5.986, 8.368, 8.16], [7.805, 11.222, 9.809], [3.917, 5.803, 9.86], [4.103, 11.497, 9.819], [1.897, 1.036, 9.91], [6.07, 1.416, 9.954], [2.015, 7.238, 10.018], [0.098, 5.738, 10.156], [5.987, 6.926, 10.34], [3.141, 4.518, 11.706], [7.313, 9.818, 11.834], [4.25, 10.707, 12.045], [0.993, 4.55, 12.222], [2.59, 8.555, 12.147], [5.79, 8.003, 12.417], [6.244, 2.369, 12.341], [1.48, 0.96, 12.374], [4.702, 6.22, 13.442], [2.399, 6.017, 13.476], [4.389, 3.951, 13.538], [4.064, 1.107, 13.518], [5.978, 10.531, 13.592], [0.716, 9.903, 13.634], [7.961, 7.168, 13.804], [0.426, 2.985, 13.822], [2.67, 2.706, 14.343], [2.84, 10.753, 14.499], [6.492, 4.365, 14.914], [0.102, 0.496, 14.945], [2.719, 8.265, 14.947], [5.523, 0.69, 15.325], [7.041, 9.031, 15.694], [5.028, 8.372, 14.704], [4.448, 6.31, 15.774], [1.694, 6.001, 16.022], [4.31, 2.566, 16.071], [7.0, 2.302, 16.248], [4.532, 10.142, 16.212], [7.104, 6.339, 16.298], [1.597, 2.519, 16.308], [1.42, 10.092, 16.372], [5.614, 4.43, 17.519], [2.968, 0.564, 17.617], [2.962, 4.422, 17.619], [0.317, 8.159, 17.75], [2.96, 8.179, 17.633], [5.632, 8.111, 17.687], [0.279, 4.391, 17.671], [5.659, 0.564, 17.725], [0.319, 0.57, 17.744], [1.654, 10.094, 19.016], [1.654, 6.286, 19.023], [1.653, 2.492, 18.985], [6.965, 10.082, 19.005], [6.96, 6.254, 19.045], [6.951, 2.509, 19.022], [4.32, 10.09, 18.994], [4.289, 6.259, 19.005], [4.318, 2.492, 18.983], [0.308, 8.19, 20.414], [0.306, 4.379, 20.376], [0.307, 0.578, 20.397], [5.632, 8.183, 20.376], [5.63, 4.379, 20.404], [5.64, 0.572, 20.392], [2.98, 8.182, 20.382], [2.981, 4.347, 20.374], [2.987, 0.562, 20.393], [6.972, 6.307, 21.773], [6.969, 2.478, 21.768], [6.978, 10.093, 21.73], [4.306, 6.29, 21.774], [4.304, 2.454, 21.766], [4.31, 10.082, 21.786], [1.649, 6.3, 21.752], [1.644, 2.455, 21.728], [1.637, 10.092, 21.763]]}, "structure_relaxed_in_r2scan": {"lattice_angstrom": [[8.004, 0.0, 0.0], [0.0, 11.427, 0.0], [2.593, -0.056, 38.49]], "species": ["Ir", "Ir", "Ir", "Ir", "Ir", "Ir", "Ir", "Ir", "Ir", "Ir", "Ir", "Ir", "Ir", "Ir", "Ir", "Ir", "Ir", "Ir", "Ir", "Ir", "Ir", "Ir", "Ir", "Ir", "In", "P", "P", "P", "Ir", "Ir", "Ir", "P", "P", "P", "Ga", "Ga", "P", "Ga", "Ga", "In", "In", "In", "In", "P", "P", "P", "P", "Ga", "P", "Ga", "P", "Ga", "P", "Ga", "P", "P", "In", "P", "In", "P", "In", "P", "In", "Ga", "P", "Ga", "P", "Ga", "P", "Ga", "P", "P", "In", "P", "In", "P", "In", "P", "In", "Ga", "P", "Ga", "P", "Ga", "P", "Ga", "P", "P", "In", "P", "In", "P", "In", "P", "In", "Ga", "P", "Ga", "P", "Ga", "P", "Ga", "P", "P", "P", "P", "P", "In", "In", "In", "In", "Ga", "Ga", "Ga", "P", "P", "P", "Ga", "P", "P", "P", "P", "P", "In", "Ir", "In", "In", "P", "Ir", "Ir", "Ir", "Ir", "Ir", "In", "Ir", "P", "Ga", "Ga", "Ga", "Ir", "P", "Ir", "P", "Ir", "Ga", "Ir", "Ir", "Ir", "Ir", "Ir", "Ir", "Ir", "Ir", "Ir", "Ir", "Ir", "Ir", "Ir", "Ir", "Ir", "Ir", "Ir", "Ir", "Ir", "Ir", "Ir", "Ir", "Ir", "Ir", "Ir", "Ir", "Ir", "Ir", "Ir", "Ir", "Ir", "Ir", "Ir", "Ir", "Ir", "Ir", "Ir", "Ir", "Ir", "Ir", "Ir", "Ir"], "cartesian_positions_angstrom": [[5.757, 4.457, -15.425], [0.392, 0.616, -15.395], [0.399, 4.445, -15.395], [0.4, 8.268, -15.352], [3.071, 8.265, -15.338], [5.747, 0.644, -15.344], [3.074, 0.646, -15.338], [3.081, 4.436, -15.33], [5.76, 8.243, -15.302], [7.011, 2.53, -14.069], [7.098, 6.321, -14.047], [4.392, 6.332, -14.007], [4.41, 10.167, -13.981], [1.748, 10.142, -13.998], [7.121, 10.154, -13.897], [1.744, 2.532, -13.978], [1.721, 6.276, -13.98], [4.4, 2.525, -13.977], [3.018, 8.168, -12.642], [3.086, 0.701, -12.622], [3.111, 4.44, -12.595], [5.731, 8.099, -12.489], [0.384, 4.493, -12.473], [5.779, 0.69, -12.324], [5.714, 4.431, -12.305], [0.246, 2.238, -12.244], [0.457, 9.358, -12.213], [4.866, 10.067, -11.721], [0.357, 7.197, -11.694], [0.501, 11.533, -11.61], [2.78, 10.125, -10.837], [2.326, 7.595, -10.489], [6.25, 7.072, -10.488], [2.298, 0.976, -10.449], [3.475, 5.428, -10.376], [-0.119, 5.197, -10.205], [5.635, 1.343, -10.046], [7.415, 11.4, -9.538], [4.173, 11.213, -9.216], [6.16, 8.259, -8.212], [2.07, 2.688, -8.219], [2.068, 8.597, -8.113], [5.924, 2.942, -8.03], [3.912, 4.489, -8.11], [0.049, 4.332, -8.042], [7.988, 10.001, -7.831], [4.206, 9.757, -7.514], [8.004, 0.0, -6.003], [6.003, 7.021, -6.003], [8.004, 5.714, -6.003], [6.003, 1.308, -6.003], [4.002, 0.0, -6.003], [2.001, 7.021, -6.003], [4.002, 5.714, -6.003], [2.001, 1.308, -6.003], [8.004, 10.119, -4.002], [6.003, 8.57, -4.002], [8.004, 4.406, -4.002], [6.003, 2.857, -4.002], [4.002, 10.119, -4.002], [2.001, 8.57, -4.002], [4.002, 4.406, -4.002], [2.001, 2.857, -4.002], [8.004, 0.0, -2.001], [6.003, 7.021, -2.001], [8.004, 5.714, -2.001], [6.003, 1.308, -2.001], [4.002, 0.0, -2.001], [2.001, 7.021, -2.001], [4.002, 5.714, -2.001], [2.001, 1.308, -2.001], [8.004, 10.119, 0.0], [6.003, 8.57, 0.0], [8.004, 4.406, 0.0], [6.003, 2.857, 0.0], [4.002, 10.119, 0.0], [2.001, 8.57, 0.0], [4.002, 4.406, 0.0], [2.001, 2.857, 0.0], [8.004, 0.0, 2.001], [6.003, 7.021, 2.001], [8.004, 5.714, 2.001], [6.003, 1.308, 2.001], [4.002, 0.0, 2.001], [2.001, 7.021, 2.001], [4.002, 5.714, 2.001], [2.001, 1.308, 2.001], [8.004, 10.119, 4.002], [6.003, 8.57, 4.002], [8.004, 4.406, 4.002], [6.003, 2.857, 4.002], [4.002, 10.119, 4.002], [2.001, 8.57, 4.002], [4.002, 4.406, 4.002], [2.001, 2.857, 4.002], [8.004, 0.0, 6.003], [6.003, 7.021, 6.003], [8.004, 5.714, 6.003], [6.003, 1.308, 6.003], [4.002, 0.0, 6.003], [2.001, 7.021, 6.003], [4.002, 5.714, 6.003], [2.001, 1.308, 6.003], [7.888, 9.97, 7.841], [4.084, 10.063, 7.958], [3.975, 4.4, 7.972], [0.037, 4.493, 8.061], [2.0, 8.646, 7.943], [6.051, 2.949, 7.966], [1.949, 2.836, 8.082], [5.972, 8.346, 8.186], [7.795, 11.209, 9.79], [3.909, 5.819, 9.868], [4.103, 11.494, 9.835], [1.878, 1.018, 9.922], [6.072, 1.406, 9.945], [2.001, 7.252, 10.014], [0.089, 5.732, 10.151], [5.991, 6.928, 10.397], [3.113, 4.499, 11.657], [7.293, 9.801, 11.834], [4.253, 10.698, 12.047], [0.956, 4.51, 12.167], [2.582, 8.566, 12.156], [5.818, 7.984, 12.52], [6.261, 2.351, 12.337], [1.485, 0.95, 12.4], [4.66, 6.176, 13.549], [2.364, 5.995, 13.366], [4.345, 3.91, 13.46], [4.088, 1.103, 13.528], [6.011, 10.592, 13.589], [0.693, 9.926, 13.643], [8.004, 7.141, 13.866], [0.417, 3.005, 13.819], [2.654, 2.695, 14.336], [2.846, 10.742, 14.472], [6.376, 4.387, 14.945], [0.166, 0.511, 15.047], [2.698, 8.212, 14.929], [5.543, 0.708, 15.355], [7.024, 9.078, 15.675], [5.027, 8.318, 14.767], [4.469, 6.332, 15.903], [1.724, 6.1, 16.14], [4.336, 2.596, 16.062], [7.022, 2.374, 16.258], [4.502, 10.11, 16.196], [7.114, 6.353, 16.32], [1.635, 2.497, 16.319], [1.477, 10.071, 16.385], [5.653, 4.441, 17.567], [2.982, 0.551, 17.65], [2.996, 4.418, 17.631], [0.324, 8.172, 17.743], [2.982, 8.206, 17.648], [5.677, 8.141, 17.718], [0.324, 4.405, 17.662], [5.676, 0.56, 17.688], [0.342, 0.574, 17.727], [1.667, 10.095, 19.024], [1.67, 6.301, 19.039], [1.679, 2.502, 18.99], [6.988, 10.104, 19.049], [6.989, 6.266, 19.053], [6.986, 2.492, 19.013], [4.346, 10.101, 19.003], [4.318, 6.284, 19.007], [4.333, 2.49, 18.982], [0.327, 8.196, 20.417], [0.324, 4.375, 20.361], [0.326, 0.567, 20.411], [5.658, 8.181, 20.394], [5.664, 4.382, 20.398], [5.67, 0.582, 20.382], [2.997, 8.192, 20.388], [2.999, 4.37, 20.365], [2.998, 0.564, 20.393], [6.991, 6.297, 21.791], [6.991, 2.486, 21.773], [7.001, 10.101, 21.764], [4.334, 6.295, 21.774], [4.334, 2.473, 21.756], [4.339, 10.099, 21.77], [1.668, 6.306, 21.761], [1.669, 2.472, 21.735], [1.663, 10.095, 21.777]]}}, {"contact_face": "(110)", "contact_strains_percent": [-0.9, -1.8], "area_angstrom2": 91.5, "formula": "Ga29In28Ir77P57", "electron_barrier_eV": 0.85, "hole_barrier_eV": 0.88, "interface_energy_J_per_m2": 0.94, "k_mesh": [4, 2, 1], "largest_force_eV_per_angstrom": 0.099, "relaxation_settled": true, "thickest_mixed_layer_angstrom": 2.1, "contact_atoms": 77, "contact_atoms_over_3.6_angstrom_from_the_semiconductors": 38, "structure_from_the_learned_potential": {"lattice_angstrom": [[8.004, 0.0, 0.0], [0.0, 11.427, 0.0], [0.881, -2.271, 39.981]], "species": ["Ir", "Ir", "Ir", "Ir", "Ir", "Ir", "Ir", "Ir", "Ir", "Ir", "Ir", "Ir", "Ir", "Ir", "Ir", "Ir", "Ir", "Ir", "Ir", "Ir", "Ir", "Ga", "Ir", "P", "Ga", "P", "P", "P", "Ir", "Ga", "Ir", "Ir", "Ir", "Ga", "In", "Ir", "In", "In", "P", "In", "Ga", "P", "P", "P", "P", "Ga", "Ga", "P", "P", "P", "Ga", "Ga", "In", "In", "In", "In", "P", "P", "P", "P", "Ga", "P", "Ga", "P", "Ga", "P", "Ga", "P", "P", "In", "P", "In", "P", "In", "P", "In", "Ga", "P", "Ga", "P", "Ga", "P", "Ga", "P", "P", "In", "P", "In", "P", "In", "P", "In", "Ga", "P", "Ga", "P", "Ga", "P", "Ga", "P", "P", "In", "P", "In", "P", "In", "P", "In", "Ga", "P", "Ga", "P", "Ga", "P", "Ga", "P", "P", "P", "P", "P", "In", "In", "In", "In", "Ga", "Ga", "Ga", "Ga", "P", "P", "P", "P", "P", "P", "Ir", "P", "In", "In", "Ir", "In", "In", "P", "Ir", "Ir", "Ir", "P", "Ir", "Ir", "Ir", "Ir", "Ir", "Ir", "Ir", "Ir", "Ir", "Ir", "Ir", "Ir", "Ir", "Ir", "Ir", "Ir", "Ir", "Ir", "Ir", "Ir", "Ir", "Ir", "Ir", "Ir", "Ir", "Ir", "Ir", "Ir", "Ir", "Ir", "Ir", "Ir", "Ir", "Ir", "Ir", "Ir", "Ir", "Ir", "Ir", "Ir", "Ir", "Ir", "Ir", "Ir", "Ir"], "cartesian_positions_angstrom": [[4.694, 2.59, -18.422], [7.385, 6.382, -18.385], [6.489, 8.917, -18.407], [0.287, 3.86, -18.412], [2.05, 10.212, -18.38], [2.934, 7.672, -18.399], [1.157, 1.296, -18.37], [5.594, 11.48, -18.408], [3.829, 5.125, -18.382], [5.18, 7.018, -17.119], [0.686, 8.274, -17.059], [2.537, 3.226, -17.075], [4.284, 9.563, -17.06], [3.357, 0.697, -17.059], [6.025, 4.499, -17.03], [1.629, 5.789, -17.042], [6.885, 1.906, -17.021], [7.806, 10.8, -16.965], [5.495, 11.425, -15.661], [3.001, 7.742, -15.611], [0.375, 3.856, -15.628], [0.988, 1.357, -15.564], [6.554, 8.826, -15.329], [6.298, 3.179, -15.168], [1.189, 9.655, -15.04], [5.081, 7.05, -14.876], [2.0, 5.419, -14.809], [3.473, 0.978, -14.793], [0.664, 7.224, -14.374], [4.307, 9.612, -14.342], [2.802, 3.339, -14.331], [5.008, 4.901, -14.336], [5.17, 2.076, -13.628], [7.322, 5.276, -13.595], [7.066, 11.651, -13.523], [1.794, 11.455, -13.494], [6.846, 8.244, -12.623], [1.992, 8.043, -12.218], [3.432, 10.182, -12.238], [1.703, 2.475, -12.124], [4.051, 4.296, -12.173], [0.327, 10.286, -11.815], [5.947, 2.755, -11.584], [7.74, 4.02, -11.613], [5.993, 7.072, -10.304], [3.974, 11.338, -10.1], [3.988, 5.622, -10.094], [1.944, 6.862, -9.997], [6.038, 1.268, -9.973], [2.076, 1.34, -9.908], [7.888, 5.648, -9.886], [0.108, 11.451, -9.818], [5.994, 8.486, -8.129], [2.01, 8.532, -8.058], [5.972, 2.858, -7.972], [2.046, 2.929, -7.961], [4.024, 10.088, -8.055], [4.044, 4.466, -8.012], [7.988, 10.064, -7.939], [7.979, 4.381, -7.92], [8.004, 0.0, -6.003], [6.003, 7.021, -6.003], [8.004, 5.714, -6.003], [6.003, 1.308, -6.003], [4.002, 0.0, -6.003], [2.001, 7.021, -6.003], [4.002, 5.714, -6.003], [2.001, 1.308, -6.003], [8.004, 10.119, -4.002], [6.003, 8.57, -4.002], [8.004, 4.406, -4.002], [6.003, 2.857, -4.002], [4.002, 10.119, -4.002], [2.001, 8.57, -4.002], [4.002, 4.406, -4.002], [2.001, 2.857, -4.002], [8.004, 0.0, -2.001], [6.003, 7.021, -2.001], [8.004, 5.714, -2.001], [6.003, 1.308, -2.001], [4.002, 0.0, -2.001], [2.001, 7.021, -2.001], [4.002, 5.714, -2.001], [2.001, 1.308, -2.001], [8.004, 10.119, 0.0], [6.003, 8.57, 0.0], [8.004, 4.406, 0.0], [6.003, 2.857, 0.0], [4.002, 10.119, 0.0], [2.001, 8.57, 0.0], [4.002, 4.406, 0.0], [2.001, 2.857, 0.0], [8.004, 0.0, 2.001], [6.003, 7.021, 2.001], [8.004, 5.714, 2.001], [6.003, 1.308, 2.001], [4.002, 0.0, 2.001], [2.001, 7.021, 2.001], [4.002, 5.714, 2.001], [2.001, 1.308, 2.001], [8.004, 10.119, 4.002], [6.003, 8.57, 4.002], [8.004, 4.406, 4.002], [6.003, 2.857, 4.002], [4.002, 10.119, 4.002], [2.001, 8.57, 4.002], [4.002, 4.406, 4.002], [2.001, 2.857, 4.002], [8.004, 0.0, 6.003], [6.003, 7.021, 6.003], [8.004, 5.714, 6.003], [6.003, 1.308, 6.003], [4.002, 0.0, 6.003], [2.001, 7.021, 6.003], [4.002, 5.714, 6.003], [2.001, 1.308, 6.003], [7.993, 4.355, 7.903], [3.97, 10.13, 7.94], [7.983, 10.061, 7.968], [4.027, 4.378, 7.997], [5.928, 8.581, 7.998], [1.997, 8.574, 8.005], [2.014, 2.856, 8.033], [6.009, 2.792, 8.135], [0.016, 5.837, 9.681], [4.005, 11.477, 9.853], [0.05, 11.412, 9.889], [4.018, 5.635, 9.985], [2.053, 6.98, 9.975], [2.021, 1.316, 10.046], [5.987, 7.083, 10.094], [6.061, 1.231, 10.197], [3.817, 10.146, 11.806], [7.411, 5.013, 11.771], [5.217, 5.723, 12.143], [7.909, 10.534, 12.189], [1.634, 7.794, 12.326], [6.016, 8.644, 12.314], [6.662, 1.161, 12.54], [1.628, 1.719, 12.588], [4.806, 3.105, 12.748], [4.845, 11.484, 13.174], [1.994, 10.303, 13.282], [0.275, 3.871, 13.428], [7.436, 6.609, 13.43], [3.569, 5.594, 13.713], [2.667, 3.534, 14.525], [7.792, 11.13, 14.615], [5.134, 7.288, 14.653], [3.348, 0.944, 14.633], [1.606, 6.037, 14.697], [6.052, 4.735, 14.733], [4.315, 9.832, 14.744], [0.686, 8.547, 14.812], [6.919, 2.217, 14.857], [2.027, 10.474, 16.039], [0.276, 4.112, 16.116], [6.494, 9.22, 16.052], [4.718, 2.829, 16.085], [2.93, 7.918, 16.09], [3.835, 5.384, 16.098], [5.6, 11.738, 16.118], [7.358, 6.688, 16.143], [1.152, 1.59, 16.094], [3.355, 0.951, 17.435], [7.827, 11.105, 17.405], [4.239, 9.829, 17.44], [2.489, 3.487, 17.401], [6.929, 2.209, 17.501], [1.572, 6.014, 17.465], [6.047, 4.747, 17.446], [0.7, 8.57, 17.487], [5.138, 7.315, 17.438], [1.15, 1.581, 18.838], [5.594, 11.74, 18.832], [2.034, 10.468, 18.816], [0.259, 4.12, 18.852], [4.71, 2.84, 18.825], [7.374, 6.667, 18.849], [3.819, 5.384, 18.852], [6.48, 9.219, 18.829], [2.92, 7.924, 18.833], [6.934, 2.204, 20.248], [3.362, 0.947, 20.192], [7.832, 11.112, 20.18], [6.047, 4.75, 20.151], [2.488, 3.48, 20.151], [5.149, 7.302, 20.173], [1.598, 6.031, 20.227], [4.255, 9.837, 20.187], [0.695, 8.575, 20.238]]}, "structure_relaxed_in_r2scan": {"lattice_angstrom": [[8.004, 0.0, 0.0], [0.0, 11.427, 0.0], [0.9, -2.277, 39.979]], "species": ["Ir", "Ir", "Ir", "Ir", "Ir", "Ir", "Ir", "Ir", "Ir", "Ir", "Ir", "Ir", "Ir", "Ir", "Ir", "Ir", "Ir", "Ir", "Ir", "Ir", "Ir", "Ga", "Ir", "P", "Ga", "P", "P", "P", "Ir", "Ga", "Ir", "Ir", "Ir", "Ga", "In", "Ir", "In", "In", "P", "In", "Ga", "P", "P", "P", "P", "Ga", "Ga", "P", "P", "P", "Ga", "Ga", "In", "In", "In", "In", "P", "P", "P", "P", "Ga", "P", "Ga", "P", "Ga", "P", "Ga", "P", "P", "In", "P", "In", "P", "In", "P", "In", "Ga", "P", "Ga", "P", "Ga", "P", "Ga", "P", "P", "In", "P", "In", "P", "In", "P", "In", "Ga", "P", "Ga", "P", "Ga", "P", "Ga", "P", "P", "In", "P", "In", "P", "In", "P", "In", "Ga", "P", "Ga", "P", "Ga", "P", "Ga", "P", "P", "P", "P", "P", "In", "In", "In", "In", "Ga", "Ga", "Ga", "Ga", "P", "P", "P", "P", "P", "P", "Ir", "P", "In", "In", "Ir", "In", "In", "P", "Ir", "Ir", "Ir", "P", "Ir", "Ir", "Ir", "Ir", "Ir", "Ir", "Ir", "Ir", "Ir", "Ir", "Ir", "Ir", "Ir", "Ir", "Ir", "Ir", "Ir", "Ir", "Ir", "Ir", "Ir", "Ir", "Ir", "Ir", "Ir", "Ir", "Ir", "Ir", "Ir", "Ir", "Ir", "Ir", "Ir", "Ir", "Ir", "Ir", "Ir", "Ir", "Ir", "Ir", "Ir", "Ir", "Ir", "Ir", "Ir"], "cartesian_positions_angstrom": [[4.688, 2.585, -18.448], [7.372, 6.37, -18.408], [6.496, 8.919, -18.408], [0.274, 3.861, -18.428], [2.027, 10.202, -18.399], [2.926, 7.668, -18.386], [1.147, 1.304, -18.412], [5.583, 11.472, -18.38], [3.828, 5.116, -18.401], [5.179, 7.021, -17.11], [0.671, 8.246, -17.044], [2.512, 3.236, -17.078], [4.282, 9.558, -17.058], [3.353, 0.712, -17.053], [6.025, 4.501, -17.069], [1.629, 5.771, -17.055], [6.866, 1.928, -17.022], [7.802, 10.807, -16.959], [5.484, 11.444, -15.673], [2.99, 7.716, -15.641], [0.338, 3.846, -15.659], [1.027, 1.333, -15.648], [6.538, 8.812, -15.387], [6.249, 3.224, -15.163], [1.21, 9.681, -15.06], [5.068, 7.11, -14.846], [1.94, 5.42, -14.812], [3.491, 1.002, -14.798], [0.631, 7.244, -14.394], [4.289, 9.635, -14.363], [2.79, 3.369, -14.346], [5.009, 4.979, -14.329], [5.129, 2.131, -13.596], [7.336, 5.275, -13.591], [7.078, 11.722, -13.563], [1.835, 11.489, -13.517], [6.804, 8.256, -12.631], [1.95, 8.113, -12.248], [3.457, 10.196, -12.238], [1.739, 2.474, -12.106], [4.061, 4.276, -12.2], [0.257, 10.301, -11.842], [5.98, 2.758, -11.567], [7.764, 4.02, -11.61], [6.002, 7.072, -10.3], [3.99, 11.324, -10.106], [4.008, 5.631, -10.106], [1.954, 6.867, -10.04], [6.049, 1.276, -9.959], [2.079, 1.312, -9.897], [7.899, 5.655, -9.89], [0.106, 11.43, -9.828], [5.998, 8.486, -8.127], [2.025, 8.52, -8.076], [5.965, 2.868, -7.965], [2.046, 2.917, -7.968], [4.03, 10.087, -8.05], [4.034, 4.464, -8.014], [8.0, 10.052, -7.939], [7.981, 4.377, -7.919], [8.004, 0.0, -6.003], [6.003, 7.021, -6.003], [8.004, 5.714, -6.003], [6.003, 1.308, -6.003], [4.002, 0.0, -6.003], [2.001, 7.021, -6.003], [4.002, 5.714, -6.003], [2.001, 1.308, -6.003], [8.004, 10.119, -4.002], [6.003, 8.57, -4.002], [8.004, 4.406, -4.002], [6.003, 2.857, -4.002], [4.002, 10.119, -4.002], [2.001, 8.57, -4.002], [4.002, 4.406, -4.002], [2.001, 2.857, -4.002], [8.004, 0.0, -2.001], [6.003, 7.021, -2.001], [8.004, 5.714, -2.001], [6.003, 1.308, -2.001], [4.002, 0.0, -2.001], [2.001, 7.021, -2.001], [4.002, 5.714, -2.001], [2.001, 1.308, -2.001], [8.004, 10.119, 0.0], [6.003, 8.57, 0.0], [8.004, 4.406, 0.0], [6.003, 2.857, 0.0], [4.002, 10.119, 0.0], [2.001, 8.57, 0.0], [4.002, 4.406, 0.0], [2.001, 2.857, 0.0], [8.004, 0.0, 2.001], [6.003, 7.021, 2.001], [8.004, 5.714, 2.001], [6.003, 1.308, 2.001], [4.002, 0.0, 2.001], [2.001, 7.021, 2.001], [4.002, 5.714, 2.001], [2.001, 1.308, 2.001], [8.004, 10.119, 4.002], [6.003, 8.57, 4.002], [8.004, 4.406, 4.002], [6.003, 2.857, 4.002], [4.002, 10.119, 4.002], [2.001, 8.57, 4.002], [4.002, 4.406, 4.002], [2.001, 2.857, 4.002], [8.004, 0.0, 6.003], [6.003, 7.021, 6.003], [8.004, 5.714, 6.003], [6.003, 1.308, 6.003], [4.002, 0.0, 6.003], [2.001, 7.021, 6.003], [4.002, 5.714, 6.003], [2.001, 1.308, 6.003], [7.986, 4.354, 7.91], [3.958, 10.134, 7.936], [7.998, 10.05, 7.949], [4.035, 4.383, 8.011], [5.924, 8.604, 7.982], [2.006, 8.555, 8.017], [2.021, 2.862, 8.041], [6.006, 2.782, 8.142], [-0.038, 5.853, 9.685], [3.995, 11.474, 9.855], [0.044, 11.423, 9.868], [4.017, 5.627, 10.023], [2.024, 6.965, 9.989], [2.017, 1.328, 10.066], [5.946, 7.122, 10.05], [6.062, 1.213, 10.195], [3.835, 10.128, 11.817], [7.367, 4.961, 11.753], [5.201, 5.716, 12.212], [7.89, 10.554, 12.225], [1.598, 7.788, 12.332], [6.03, 8.629, 12.278], [6.641, 1.196, 12.546], [1.614, 1.709, 12.62], [4.78, 3.098, 12.824], [4.852, 11.476, 13.183], [2.002, 10.31, 13.288], [0.303, 3.906, 13.437], [7.43, 6.6, 13.424], [3.543, 5.579, 13.721], [2.64, 3.518, 14.567], [7.808, 11.096, 14.622], [5.169, 7.28, 14.678], [3.353, 0.913, 14.654], [1.6, 6.028, 14.71], [6.086, 4.729, 14.749], [4.334, 9.829, 14.728], [0.694, 8.539, 14.816], [6.946, 2.224, 14.855], [2.028, 10.459, 16.047], [0.272, 4.097, 16.132], [6.486, 9.191, 16.067], [4.722, 2.82, 16.112], [2.949, 7.928, 16.103], [3.848, 5.388, 16.093], [5.619, 11.731, 16.12], [7.383, 6.674, 16.134], [1.165, 1.572, 16.106], [3.367, 0.936, 17.434], [7.838, 11.084, 17.408], [4.251, 9.825, 17.43], [2.506, 3.481, 17.415], [6.938, 2.194, 17.491], [1.589, 6.01, 17.476], [6.063, 4.736, 17.458], [0.715, 8.551, 17.489], [5.141, 7.305, 17.45], [1.173, 1.574, 18.835], [5.605, 11.727, 18.814], [2.04, 10.457, 18.826], [0.273, 4.116, 18.85], [4.727, 2.83, 18.826], [7.397, 6.657, 18.857], [3.825, 5.378, 18.855], [6.49, 9.204, 18.83], [2.938, 7.921, 18.831], [6.954, 2.199, 20.226], [3.374, 0.945, 20.205], [7.831, 11.101, 20.184], [6.052, 4.74, 20.17], [2.502, 3.467, 20.156], [5.164, 7.29, 20.202], [1.618, 6.025, 20.245], [4.267, 9.812, 20.206], [0.702, 8.564, 20.247]]}}, {"contact_face": "(111)", "contact_strains_percent": [1.5, -4.0], "area_angstrom2": 68.6, "formula": "Ga18In21Ir60P39", "electron_barrier_eV": 0.88, "hole_barrier_eV": 0.86, "interface_energy_J_per_m2": 0.6, "k_mesh": [4, 4, 1], "largest_force_eV_per_angstrom": 0.032, "relaxation_settled": true, "thickest_mixed_layer_angstrom": 0.0, "contact_atoms": 60, "contact_atoms_over_3.6_angstrom_from_the_semiconductors": 38, "structure_from_the_learned_potential": {"lattice_angstrom": [[4.002, 5.714, 0.0], [-8.004, 5.714, 0.0], [-1.45, -1.871, 38.587]], "species": ["Ir", "Ir", "Ir", "Ir", "Ir", "Ir", "Ir", "Ir", "Ir", "Ir", "Ir", "Ir", "Ir", "Ir", "Ir", "Ir", "Ir", "Ir", "Ir", "In", "In", "In", "P", "P", "P", "P", "P", "P", "Ga", "Ga", "Ga", "In", "In", "In", "P", "P", "P", "Ga", "P", "Ga", "P", "Ga", "P", "P", "In", "P", "In", "P", "In", "Ga", "P", "Ga", "P", "Ga", "P", "P", "In", "P", "In", "P", "In", "Ga", "P", "Ga", "P", "Ga", "P", "P", "In", "P", "In", "P", "In", "Ga", "P", "Ga", "P", "Ga", "P", "P", "P", "P", "In", "In", "In", "Ga", "Ga", "Ga", "P", "P", "P", "P", "P", "P", "In", "In", "In", "Ir", "Ir", "Ir", "Ir", "Ir", "Ir", "Ir", "Ir", "Ir", "Ir", "Ir", "Ir", "Ir", "Ir", "Ir", "Ir", "Ir", "Ir", "Ir", "Ir", "Ir", "Ir", "Ir", "Ir", "Ir", "Ir", "Ir", "Ir", "Ir", "Ir", "Ir", "Ir", "Ir", "Ir", "Ir", "Ir", "Ir", "Ir", "Ir", "Ir", "Ir"], "cartesian_positions_angstrom": [[-3.992, 10.831, -15.974], [-3.62, 8.238, -15.969], [-0.727, 4.619, -15.94], [-5.78, 6.713, -15.973], [1.514, 6.178, -15.954], [1.836, 3.552, -15.95], [-1.414, 9.81, -15.937], [-2.865, 3.058, -15.92], [-0.352, 2.017, -15.96], [-1.05, 7.217, -15.942], [-3.234, 5.678, -15.921], [-7.353, 6.5, -13.783], [0.02, 6.095, -13.784], [-2.938, 9.515, -13.764], [0.28, 3.356, -13.73], [2.485, 4.889, -13.709], [-4.717, 5.684, -13.719], [-0.403, 8.664, -13.699], [-2.209, 4.512, -13.439], [-1.886, 1.814, -12.714], [-2.456, 7.143, -12.658], [-5.473, 8.05, -12.511], [-3.896, 10.731, -12.133], [-0.349, 4.708, -12.052], [-3.993, 4.427, -11.979], [1.988, 7.051, -10.125], [-2.075, 6.96, -10.074], [-5.877, 7.125, -10.047], [-3.941, 11.591, -9.891], [-0.028, 5.737, -9.892], [-4.028, 5.627, -9.823], [-2.046, 8.529, -8.057], [-1.988, 2.825, -8.053], [-5.958, 8.602, -8.006], [-3.971, 10.164, -8.001], [0.008, 4.382, -7.969], [-4.022, 4.311, -7.911], [-4.002, 5.714, -6.003], [-2.001, 7.021, -6.003], [4.002, 5.714, -6.003], [-6.003, 7.021, -6.003], [0.0, 5.714, -6.003], [2.001, 7.021, -6.003], [-4.002, 4.406, -4.002], [-2.001, 8.57, -4.002], [-4.002, 10.119, -4.002], [2.001, 2.857, -4.002], [0.0, 4.406, -4.002], [-2.001, 2.857, -4.002], [-4.002, 5.714, -2.001], [-2.001, 7.021, -2.001], [4.002, 5.714, -2.001], [-6.003, 7.021, -2.001], [0.0, 5.714, -2.001], [2.001, 7.021, -2.001], [-4.002, 4.406, 0.0], [-2.001, 8.57, 0.0], [-4.002, 10.119, 0.0], [2.001, 2.857, 0.0], [0.0, 4.406, 0.0], [-2.001, 2.857, 0.0], [-4.002, 5.714, 2.001], [-2.001, 7.021, 2.001], [4.002, 5.714, 2.001], [-6.003, 7.021, 2.001], [0.0, 5.714, 2.001], [2.001, 7.021, 2.001], [-4.002, 4.406, 4.002], [-2.001, 8.57, 4.002], [-4.002, 10.119, 4.002], [2.001, 2.857, 4.002], [0.0, 4.406, 4.002], [-2.001, 2.857, 4.002], [-4.002, 5.714, 6.003], [-2.001, 7.021, 6.003], [4.002, 5.714, 6.003], [-6.003, 7.021, 6.003], [0.0, 5.714, 6.003], [2.001, 7.021, 6.003], [-0.058, 4.312, 7.923], [-3.981, 10.086, 7.95], [-3.977, 4.443, 8.0], [-1.953, 8.582, 8.017], [-6.008, 8.581, 8.019], [-2.062, 2.781, 8.082], [-0.066, 5.593, 9.866], [-3.961, 5.904, 9.863], [-3.96, 11.424, 9.877], [-6.026, 7.114, 10.084], [1.945, 6.856, 10.064], [-1.897, 7.128, 10.084], [-3.976, 5.026, 12.053], [-3.615, 10.443, 12.056], [-0.073, 4.43, 12.09], [-1.557, 7.973, 12.603], [1.466, 7.058, 12.604], [-6.107, 7.607, 12.675], [-5.771, 4.873, 13.456], [-3.259, 3.69, 13.705], [1.542, 4.511, 13.711], [-4.01, 9.005, 13.739], [-0.613, 2.906, 13.738], [-3.575, 6.444, 13.769], [3.77, 6.031, 13.781], [-1.03, 5.606, 13.776], [-4.737, 3.716, 15.937], [0.382, 1.674, 15.96], [-2.926, 7.905, 15.956], [-2.186, 2.687, 15.958], [-5.476, 8.927, 15.951], [2.194, 5.838, 15.955], [-3.243, 10.487, 15.949], [-5.108, 6.334, 15.947], [-2.552, 5.3, 15.956], [-0.349, 6.871, 15.977], [0.022, 4.276, 15.975], [-4.837, 10.334, 18.154], [-1.192, 1.508, 18.196], [0.262, 8.265, 18.18], [-2.276, 9.291, 18.182], [0.985, 3.06, 18.202], [-1.55, 4.098, 18.162], [-4.113, 5.138, 18.18], [-6.66, 6.166, 18.18], [0.61, 5.665, 18.189], [-1.929, 6.7, 18.198], [-4.477, 7.742, 18.172], [3.772, 6.017, 20.385], [-0.581, 2.902, 20.44], [-3.139, 3.948, 20.425], [-5.673, 4.972, 20.408], [1.602, 4.465, 20.388], [-0.943, 5.495, 20.421], [-3.489, 6.54, 20.389], [-6.033, 7.571, 20.401], [1.235, 7.071, 20.407], [-1.3, 8.096, 20.422], [-3.864, 9.137, 20.434]]}, "structure_relaxed_in_r2scan": {"lattice_angstrom": [[4.002, 5.714, 0.0], [-8.004, 5.714, 0.0], [-1.437, -1.854, 38.566]], "species": ["Ir", "Ir", "Ir", "Ir", "Ir", "Ir", "Ir", "Ir", "Ir", "Ir", "Ir", "Ir", "Ir", "Ir", "Ir", "Ir", "Ir", "Ir", "Ir", "In", "In", "In", "P", "P", "P", "P", "P", "P", "Ga", "Ga", "Ga", "In", "In", "In", "P", "P", "P", "Ga", "P", "Ga", "P", "Ga", "P", "P", "In", "P", "In", "P", "In", "Ga", "P", "Ga", "P", "Ga", "P", "P", "In", "P", "In", "P", "In", "Ga", "P", "Ga", "P", "Ga", "P", "P", "In", "P", "In", "P", "In", "Ga", "P", "Ga", "P", "Ga", "P", "P", "P", "P", "In", "In", "In", "Ga", "Ga", "Ga", "P", "P", "P", "P", "P", "P", "In", "In", "In", "Ir", "Ir", "Ir", "Ir", "Ir", "Ir", "Ir", "Ir", "Ir", "Ir", "Ir", "Ir", "Ir", "Ir", "Ir", "Ir", "Ir", "Ir", "Ir", "Ir", "Ir", "Ir", "Ir", "Ir", "Ir", "Ir", "Ir", "Ir", "Ir", "Ir", "Ir", "Ir", "Ir", "Ir", "Ir", "Ir", "Ir", "Ir", "Ir", "Ir", "Ir"], "cartesian_positions_angstrom": [[-3.98, 10.808, -15.963], [-3.611, 8.22, -15.969], [-0.706, 4.608, -15.948], [-5.784, 6.696, -15.973], [1.522, 6.155, -15.958], [1.855, 3.539, -15.94], [-1.417, 9.799, -15.933], [-2.854, 3.034, -15.91], [-0.336, 2.005, -15.952], [-1.046, 7.197, -15.937], [-3.231, 5.654, -15.937], [-7.346, 6.49, -13.778], [0.006, 6.057, -13.788], [-2.96, 9.536, -13.776], [0.282, 3.364, -13.739], [2.518, 4.89, -13.736], [-4.726, 5.649, -13.748], [-0.406, 8.671, -13.726], [-2.214, 4.493, -13.459], [-1.903, 1.79, -12.724], [-2.444, 7.149, -12.685], [-5.464, 8.038, -12.51], [-3.891, 10.724, -12.089], [-0.375, 4.684, -12.026], [-4.002, 4.42, -11.977], [1.981, 7.046, -10.13], [-2.07, 6.956, -10.084], [-5.886, 7.124, -10.05], [-3.949, 11.597, -9.872], [-0.029, 5.736, -9.874], [-4.023, 5.654, -9.798], [-2.05, 8.519, -8.069], [-1.994, 2.817, -8.063], [-5.959, 8.594, -8.008], [-3.972, 10.158, -7.994], [0.003, 4.372, -7.96], [-4.026, 4.306, -7.91], [-4.002, 5.714, -6.003], [-2.001, 7.021, -6.003], [4.002, 5.714, -6.003], [-6.003, 7.021, -6.003], [0.0, 5.714, -6.003], [2.001, 7.021, -6.003], [-4.002, 4.406, -4.002], [-2.001, 8.57, -4.002], [-4.002, 10.119, -4.002], [2.001, 2.857, -4.002], [0.0, 4.406, -4.002], [-2.001, 2.857, -4.002], [-4.002, 5.714, -2.001], [-2.001, 7.021, -2.001], [4.002, 5.714, -2.001], [-6.003, 7.021, -2.001], [0.0, 5.714, -2.001], [2.001, 7.021, -2.001], [-4.002, 4.406, 0.0], [-2.001, 8.57, 0.0], [-4.002, 10.119, 0.0], [2.001, 2.857, 0.0], [0.0, 4.406, 0.0], [-2.001, 2.857, 0.0], [-4.002, 5.714, 2.001], [-2.001, 7.021, 2.001], [4.002, 5.714, 2.001], [-6.003, 7.021, 2.001], [0.0, 5.714, 2.001], [2.001, 7.021, 2.001], [-4.002, 4.406, 4.002], [-2.001, 8.57, 4.002], [-4.002, 10.119, 4.002], [2.001, 2.857, 4.002], [0.0, 4.406, 4.002], [-2.001, 2.857, 4.002], [-4.002, 5.714, 6.003], [-2.001, 7.021, 6.003], [4.002, 5.714, 6.003], [-6.003, 7.021, 6.003], [0.0, 5.714, 6.003], [2.001, 7.021, 6.003], [-0.062, 4.301, 7.91], [-3.979, 10.082, 7.947], [-3.976, 4.437, 8.0], [-1.953, 8.572, 8.027], [-6.007, 8.577, 8.026], [-2.066, 2.768, 8.097], [-0.059, 5.596, 9.838], [-3.968, 5.918, 9.848], [-3.951, 11.44, 9.858], [-6.024, 7.124, 10.093], [1.942, 6.848, 10.072], [-1.896, 7.121, 10.094], [-3.976, 5.001, 12.041], [-3.594, 10.425, 12.029], [-0.082, 4.398, 12.038], [-1.569, 7.943, 12.625], [1.45, 7.05, 12.621], [-6.092, 7.611, 12.686], [-5.767, 4.882, 13.478], [-3.24, 3.724, 13.74], [1.506, 4.485, 13.735], [-3.999, 9.024, 13.752], [-0.623, 2.893, 13.743], [-3.574, 6.421, 13.784], [3.769, 6.007, 13.778], [-1.008, 5.559, 13.785], [-4.743, 3.728, 15.947], [0.367, 1.673, 15.953], [-2.928, 7.91, 15.94], [-2.183, 2.688, 15.962], [-5.488, 8.938, 15.956], [2.177, 5.838, 15.942], [-3.263, 10.487, 15.956], [-5.117, 6.347, 15.933], [-2.55, 5.301, 15.951], [-0.355, 6.877, 15.972], [0.008, 4.29, 15.964], [-4.838, 10.334, 18.154], [-1.188, 1.507, 18.188], [0.254, 8.268, 18.16], [-2.284, 9.287, 18.171], [0.985, 3.06, 18.197], [-1.556, 4.099, 18.162], [-4.112, 5.146, 18.165], [-6.659, 6.17, 18.176], [0.612, 5.672, 18.188], [-1.924, 6.705, 18.187], [-4.478, 7.735, 18.157], [3.781, 6.021, 20.375], [-0.571, 2.906, 20.418], [-3.119, 3.955, 20.407], [-5.657, 4.973, 20.406], [1.611, 4.468, 20.372], [-0.932, 5.507, 20.414], [-3.481, 6.537, 20.381], [-6.022, 7.57, 20.383], [1.247, 7.071, 20.393], [-1.295, 8.094, 20.417], [-3.851, 9.142, 20.408]]}}], "notes_on_the_results": {"notes": ["in 2 of its 4 cells the two crystals have mixed, so the interface isn't abrupt: the barrier there is that of the mixed layer found, and not of the contact's own crystal and face, and the interface energy includes the heat of that reaction, as far as this thin cell and short search let it go", "the search could add or remove atoms at the chemical potentials given, as if from a reservoir, and the interface energy includes what that gained; had the two crystals been their only source, with pure elements left over or the alloy's proportions shifted, the same cells would give 0.74 J/m², or less if those elements reacted in turn"]}, "run_times": ["structure search with the learned potential PET-MAD, 8 runs (88 to 212 atoms): 439 to 1,190 s each on 16 vCPUs (AMD EPYC).", "r²SCAN relaxation in our DFT code, 4 runs (92 to 191 atoms): 116 to 726 s each on 16 vCPUs (AMD EPYC, Intel Xeon).", "r²SCAN single point in our DFT code (92 atoms): 518 s on 16 vCPUs (Intel Xeon).", "r²SCAN single point in our DFT code, 2 runs (187 to 191 atoms): 158 to 187 s each on 60 vCPUs (Intel Xeon).", "r²SCAN single point in our DFT code (138 atoms): 481 s on 16 vCPUs (AMD EPYC)."]}